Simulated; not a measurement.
{"formula": "MoSi2", "space_group": "I4/mmm", "property": "dilute substitutional solute", "of": {"solute": "Ti"}, "method": {"name": "r²SCAN supercell, relaxed in a fixed cell and corrected for its strain", "program": "dft", "known_error": "In pure non-magnetic metals, plain r²SCAN missed 22 measured heats of solution by 0.13 eV on average and up to 0.5, 32 changes of volume by 0.6 Å³ and up to 3.8, with transition metals' the worst, and 18 bindings with a vacancy by 0.07 eV and up to 0.2, and all three heats at saturation were 0.3 to 0.7 eV too high; no compound was checked."}, "notes": ["One atom of Ti took the place of one of Mo or Si in a supercell of 60 atoms that repeats every 10.1 Å, and the atoms were relaxed in the fixed cell. Each of two unlike sites was calculated.", "No site between the atoms was calculated. Each relaxation kept its starting symmetry, so a lower form with less would have been missed. Zero-point motion and the entropy of vibrations are left out."], "values": {"replaces": "Mo", "heat_of_solution_from_its_element_eV": -0.86, "chemical_potential_of_the_replaced_atom_for_that_heat_from_its_element_eV": -1.41, "heat_of_solution_at_saturation_eV": 0.78, "change_of_volume_Å3_per_solute_atom": 1.4, "strongest_binding_with_a_neighbouring_vacancy_that_is_not_rare_at_that_chemical_potential_eV": null}, "structure": {"cell": {"a": 3.202, "c": 7.819}, "sites": [["Mo", "2a", 0, 0, 0], ["Si", "4e", 0, 0, 0.3353]], "relaxed_in": "r²SCAN", "starting_structure": "a measured one from the Crystallography Open Database"}, "ground_state": {"method": "r²SCAN", "program": "dft", "energy_above_hull_meV_per_atom": 0, "magnetic_order": "none"}, "notes_on_the_results": {"notes": ["With a lone vacancy of Si, a check fails. The electrons or holes that it frees crowd the bands of so small a supercell, which can make its energy far too high. So any figure below for the binding energy is only as calculated, and doesn't count as a value.", "Its heat of solution on Mo is −0.86 eV, counted from ω-Ti (space group P6/mmm, lower in r²SCAN than its usual form), so dissolving it gives off heat. That is for the growth of the host that favours the solute most, with a chemical potential, counted from the element at 0 K, of −1.41 eV for Mo, in equilibrium with elemental Si. It would be 0.29 eV on Si, in the growth that favours each. So those differences aren't site preferences. In a growth in which the host is poorest in Mo, the Ti prefers the site of Mo to that of Si by 1.70 eV. In a growth in which the host is poorest in Si, the Ti prefers the site of Mo to that of Si by 0.04 eV. At saturation the heat on Mo is 0.78 eV, with chemical potentials, counted from the elements at 0 K, of −1.64 eV for Ti and −1.41 eV for Mo, in equilibrium with solid TiSi₂ from the Materials Project. The higher that is, the less dissolves.", "Relaxing moves the nearest atoms: 10 Si by 0.01 Å inwards on average. By the cell's stress and the host's bulk modulus, each atom of Ti would swell the crystal by 1.4 Å³, or 11% of a mean atom's volume. The Ti has next to no moment.", "Its binding energy with a vacancy of Mo at 3.20 Å is −0.33 eV, so they repel. There the Ti, which is on Mo, hardly moves towards the empty site or away. With other neighbours it is 0.33 eV for Si at 2.60 Å and 0.11 eV for Si at 2.62 Å. Each is counted from the solute and the vacancy in cells of their own, with every cell corrected for its strain. A lone vacancy takes 2.51 eV on Mo and 2.95 eV on Si, in the growth for which the heat of solution is given. A kind that takes over 0.3 eV more than the cheapest is rare, and its binding doesn't count.", "With a vacancy of Si at 2.60 Å, a check fails. The electrons or holes that it frees crowd the bands of so small a supercell, which can make its energy far too high. That bears on no value, but does on any figure above for that site or pair."]}, "run_times": {"this_property": ["Choice of a supercell: 4 s on 16 vCPUs (Intel Xeon).", "r²SCAN single point, 3 runs (3 atoms, 4,000 k-points): 35 to 55 s each on 4 vCPUs (Intel Xeon), summing to 2.4 min.", "r²SCAN single point, 17 runs: from 19 s (60 atoms, 3×3×3 k-mesh, spin-polarised) to 4.2 min (59 atoms, 200 k-points) on 16 vCPUs (AMD EPYC), summing to 25 min.", "r²SCAN relaxation in a fixed cell, 15 runs (3×3×3 k-mesh): from 17 s (60 atoms, 4 steps) to 1.9 min (59 atoms, 7 steps) on 16 vCPUs, summing to 9.7 min.", "Together these used 9.4 vCPU-hours.", "Its runs, timed or not, include those on the perfect crystal, but not any shared ones behind its elements' energies and its competing phases."]}}